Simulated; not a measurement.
{"film": "amorphous In–Ga–Zn oxide (In:Ga:Zn = 1:4:1)", "defect": "one H in an oxygen vacancy", "method": "Plane-wave PAW DFT in VASP 6.6.1, with the potentials In_d, Ga_d_GW, Zn, O and H, at 450 eV, in a periodic amorphous cell of about 72 metal atoms, made self-consistent at the one k-point (¼, ¼, ¼). Each run begins with a rough one in PBEsol, which in a charged cell gives a BRMIX warning, as it starts from neutral atoms. Every run is a single point at a structure that r²SCAN relaxed in our DFT code, in a cell that a learned potential had quenched. A defect's structure is a minimum from a search about one site. It needn't be the lowest there, nor its charge the stable one. The cell has one defect for about 100 O, and a uniform background cancels any charge. Its O are matched to the perfect film's by the least movement, which also names any vacant site, and a distance from the defect is from the nearest of that site and its H. r²SCAN and LAK are meta-GGAs, and HSE06 is a screened hybrid. A quadrupole coupling, as NMR sees it, is C_Q = eQV_zz/h, where V_zz is the largest principal value in size of the electric field gradient at the nucleus, with the atoms at rest and no spin. η is that tensor's asymmetry, from 0 to 1, and near 1 the sign of C_Q means little. Q is 2.85783 for ²H, −25.58 for ¹⁷O, 772 for ¹¹⁵In, 107 for ⁷¹Ga and 122 for ⁶⁷Zn, in mb (Pyykkö, Mol. Phys. 116, 1328, 2018), the last good to 8%. The cores are frozen, so their polarisation is left out. The atoms described are any H, any hydroxyl's O, the nearest metal to any H on metal and, where electrons are trapped, the nearby metal or pair of metals whose spheres gain most s electrons in r²SCAN. Beside an H, those must also match the metals that hold the electrons in our DFT code. If that leaves no O or no metal, the most changed one is added, which is that within 4 Å whose 1s level the defect moves most, up or down. In, Ga and Zn count as bonded to O within 2.65, 2.35 and 2.5 Å, and to H within 2.45, 2.2 and 2.25, and H to O within 1.3.", "film's_making": "The film is modelled by 8 cubic, periodic and stoichiometric cells of 174 atoms, with no surface and no hydrogen of their own. A learned potential cooled each from a melt, at 10 K/ps from 1,900 to 700 K, at no pressure. r²SCAN relaxed the cells to zero pressure, though a cube keeps a shear stress of about 1 GPa, and aged them: it put a vacancy (neutral, and +2) or a proton at each O, or a hydride beside each metal atom, relaxed, undid that and relaxed again, and kept any form that was over 0.04 eV lower with no O–O or metal–metal bond. A wider search can still find lower ones. A sputtered or ALD film isn't made so, and its structure may differ.", "known_errors": "Against PySCF's r²SCAN with all electrons in 11 small molecules, the gradients at In, Ga and Zn were on average 10 to 12% too small with the usual potentials, and 2 to 4% with semicore ones, which free the next s and p shells. With either they were about 4% too small at O, and 3% too large at H. In four cells of amorphous InGaZnO₄, semicore potentials raised In's by 10%, Ga's by 9% and Zn's by 4%. No value here is corrected for that. In five defects' cells with the usual potentials, a cutoff of 600 eV or four k-points moved an element's in r²SCAN by under 1% on average. No larger cell was tried, and no second code has repeated a film.", "lab_check": "Against seven measured couplings of Zn, Ga and O in crystalline oxides and hydroxides, r²SCAN's median miss was 20%, which misses our bar of 15%, LAK's 20% and HSE06's 18%. r²SCAN's were 20 to 26% too small at three Ga, 43% at the one Zn, and up to 17% too large at three O. With semicore potentials, which we tried afterwards, its median miss was 18%. We found none at In or H, or in a film.", "series": "Quadrupole couplings: single H atoms in oxygen vacancies in amorphous In–Ga–Zn oxide (In:Ga:Zn = 1:4:1)", "cell": {"name": "cell 2, site 112", "atoms_with_no_defect": "In12 Ga48 Zn12 O102", "side_Å": 12.82, "film's_density_g/cm³": 5.53}, "charge": "+1", "hydrogen_is": "H on metal", "metals_about_the_vacant_site_in_the_perfect_film": "Ga3", "atoms_within_4_Å_of_the_defect_or_described_below,_by_their_numbers_in_this_cell,_xyz_in_Å": "the vacant site: -0.07 -0.04 -0.34; H 173: 0.00 0.00 0.00; Ga 22: -0.72 -0.64 1.27; Ga 19: 0.85 1.46 -1.23; Ga 53: -1.35 -0.89 -1.87; O 98: -0.75 0.83 -2.24; O 120: 2.24 0.86 -0.07; O 86: -1.53 -1.98 -0.39; O 151: 0.24 0.60 2.48; Zn 61: -0.30 2.38 1.66; O 125: -2.52 -0.31 1.49; O 128: 0.27 2.95 -0.29; O 164: 0.04 -2.11 -2.59; Ga 38: 2.88 -1.00 -0.21; Zn 62: 2.25 0.88 2.01; O 145: -0.49 -2.24 2.18; O 123: -3.17 0.07 -1.04; O 104: 2.54 -1.17 -2.01; O 124: 2.45 -1.13 1.89; O 94: -2.18 2.45 1.14; O 122: 1.63 1.77 -2.87; Ga 12: -3.45 -1.46 0.24; Ga 25: -3.29 1.81 -0.14; In 7: -0.67 -3.70 -1.46; Ga 23: -2.24 1.75 -3.03", "nuclei": [{"nucleus": "²H of atom 173", "is": "an H on metal", "neighbours_(and_how_many_O_each_metal_has)": "Ga at 1.60 Å (4 O), Ga at 2.09 Å (4 O); nearest O at 2.40 and 2.50 Å", "C_Q_MHz": {"r²SCAN": 0.079, "LAK": 0.082, "HSE06": 0.081}, "η": {"r²SCAN": 0.1, "LAK": 0.11, "HSE06": 0.09}}, {"nucleus": "¹⁷O of atom 98", "is": "the most changed O within 4 Å", "neighbours_(and_how_many_O_each_metal_has)": "Ga at 1.86 Å (5 O), Ga at 1.93 Å (4 O), Ga at 1.99 Å (4 O), Zn at 2.38 Å (5 O)", "from_the_defect_Å": 2.2, "in_the_perfect_film": "Ga at 1.84 Å (4 O), Ga at 1.91 Å (6 O), Zn at 1.99 Å (4 O), Ga at 2.29 Å (5 O)", "moved_from_there_Å": 0.35, "in_the_perfect_film_in_r²SCAN": {"C_Q_MHz": 2.82, "η": 0.92}, "C_Q_MHz": {"r²SCAN": 5.34, "LAK": 5.14, "HSE06": 5.48}, "η": {"r²SCAN": 0.25, "LAK": 0.26, "HSE06": 0.25}}, {"nucleus": "⁷¹Ga of atom 22", "is": "the nearest metal to an H on metal", "neighbours": "O at 1.84, 1.85, 1.98 and 2.28 Å; H at 1.60 Å; nearest metal Ga at 3.03 Å", "from_the_defect_Å": 1.6, "in_the_perfect_film": "O at 1.83, 1.84, 1.85 and 1.95 Å; nearest metal Zn at 3.05 Å", "moved_from_there_Å": 0.02, "in_the_perfect_film_in_r²SCAN": {"C_Q_MHz": 17.4, "η": 0.91}, "C_Q_MHz": {"r²SCAN": -21.8, "LAK": -21.8, "HSE06": -22.1}, "η": {"r²SCAN": 0.81, "LAK": 0.83, "HSE06": 0.84}}], "other_atoms_within_4_Å": {"columns": "the atom (and its neighbours), its distance from the defect in Å, C_Q in MHz in the perfect film in r²SCAN, the same here in r²SCAN, LAK and HSE06, and η here in r²SCAN", "rows": ["Ga 19 (4 O and 1 H, was 5 O) 1.97 -20.3 19.7 20.0 20.5 0.80", "Ga 53 (5 O, was 6 O) 2.17 -21.4 -21.1 -21.4 -21.8 0.41", "O 120 (Ga2Zn2) 2.40 3.09 3.91 3.82 3.99 0.58", "O 86 (InGa3, was InGa2) 2.43 3.48 2.79 2.64 2.92 0.19", "O 151 (Ga2Zn2) 2.56 -2.64 -2.36 -2.31 -2.45 0.31", "Zn 61 (5 O) 2.92 14.6 -15.4 -15.7 -15.7 0.86", "O 125 (Ga3) 2.94 5.17 5.09 4.84 5.25 0.68", "O 128 (Ga2Zn2) 2.98 -2.92 -3.27 -3.15 -3.42 0.53", "O 164 (InGa2) 3.06 5.59 5.48 5.17 5.68 0.67", "Ga 38 (5 O) 3.06 18.6 -19.4 -19.5 -20.2 0.85", "Zn 62 (5 O) 3.14 -15.4 -15.8 -16.1 -16.3 0.94", "O 145 (InGa2) 3.16 5.86 5.84 5.47 6.06 0.47", "O 123 (Ga4) 3.18 -2.89 -3.04 -2.97 -3.11 0.06", "O 104 (Ga2Zn) 3.30 5.59 5.48 5.14 5.67 0.57", "O 124 (In2GaZn) 3.30 -3.52 -3.58 -3.43 -3.74 0.53", "O 94 (Ga2Zn) 3.47 5.16 5.34 5.09 5.47 0.80", "O 122 (GaZn3) 3.55 3.67 2.70 2.57 2.77 0.84", "Ga 12 (6 O) 3.71 -6.4 4.5 4.5 4.6 0.63", "Ga 25 (4 O) 3.72 -25.4 -26.7 -27.0 -27.7 0.92", "In 7 (5 O) 3.88 91 -98 -96 -104 0.32", "Ga 23 (4 O) 3.89 -10.1 11.3 11.2 11.7 0.97"]}, "run_times": ["r²SCAN ground state, with core levels and field gradients, in VASP, 2 runs (174 atoms): 642 to 726 s each on 16 vCPUs (AMD EPYC, Intel Xeon).", "LAK ground state, with core levels and field gradients, in VASP (174 atoms): 1,089 s on 16 vCPUs (AMD EPYC).", "HSE06 ground state, with core levels and field gradients, in VASP (174 atoms): 3,505 s on 16 vCPUs (Intel Xeon)."]}